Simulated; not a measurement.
{"formula": "BeSe", "space_group": "P6_3mc", "property": "point defect", "of": {"defect": "Al on Be's site"}, "method": {"name": "r²SCAN supercell at one k-point, searched from several starting structures in PBEsol, corrected for its size, and set against HSE06's band edges", "program": "VASP 6.6.1, with our DFT code for the band edges and the permittivity, and pydefect 0.10.1 for the correction"}, "notes": ["Charges from +1 to −1 were calculated, in a supercell of 56 atoms whose images lie 9.6 Å apart. There, at one mean-value k-point, away from Γ, VASP relaxed twelve defect structures with PBEsol, and then, with r²SCAN, the best at each charge that the defect held. A relaxation stops, often at its first step in the second functional, once it is predicted to gain under 4 meV more in the first or 8 meV in the second, and that gain is counted. One that runs out of steps may have up to 50 meV left. The size correction (after Kumagai and Oba) uses a static permittivity of 7.3 to 7.7 by axis.", "The remaining notes are on the crystal's structure and ground state.", "The gap in r²SCAN is typically 20 to 30% too narrow, by our tests."], "caution": "Some of these results are doubtful; see the notes after them.", "values": {"host_band_gap_eV": 4.12, "stable_charges": null, "transition_levels": [{"charges": "+1/0", "above_valence_band_eV": null, "below_conduction_band_eV": null}, {"charges": "0/-1", "above_valence_band_eV": null, "below_conduction_band_eV": null}], "formation_energy_with_fermi_level_at_valence_band_top_eV": {"+1": -1.3, "0": null, "-1": 5.54}, "formation_energy_with_fermi_level_in_mid_gap_eV": 0.76, "growth_for_these_energies": {"favours_the_defect": "most", "chemical_potentials_from_elements_at_0_K_eV": {"Al": 0.0, "Be": -0.16}, "in_equilibrium_with": ["elemental Al", "solid BeAl₂Se₄ (structure by analogy)"]}, "unpaired_electrons": {"+1": 0, "0": 1, "-1": 0}}, "structure": {"cell": {"a": 3.64, "c": 6.004}, "sites": [["Be", "2b", "1/3", "2/3", 0], ["Se", "2b", "1/3", "2/3", 0.3738]], "relaxed_in": "r²SCAN", "starting_structure": "a calculated one from the Alexandria database"}, "ground_state": {"method": "r²SCAN", "program": "our DFT code", "energy_above_hull_meV_per_atom": 7, "magnetic_order": "none"}, "notes_on_the_results": {"notes": ["Aligned by the mean electrostatic potential, HSE06's valence-band top lies 0.32 eV below r²SCAN's, and its conduction-band bottom 0.09 eV above r²SCAN's, whose gap is 3.71 eV with the supercell's settings. Unless it is said below, a deep level stays put while those edges move, so its depth changes by that edge's shift.", "At a charge of +1, it has 4 Se at 2.35 Å, where Be had 4 Se at 2.24 Å. At a charge of −1, it has 3 Se at 2.39 Å and 2 Be at 2.47 Å, where Be had 4 Se at 2.24 Å (of which 1 Se is now 3.24 Å away), and lies 1.1 Å off the site. At a charge of 0 the defect has the localised electron. 26% of its orbital is on one Al, with 39% in all on three Se nearby. The Al's 4 bonds to Se, of 2.35 Å, lengthen by between 0.05 and 0.24 Å. The Al moves 0.40 Å relative to those neighbours.", "The following capture's numbers are only for information, and aren't settled, since the energy of one of its two charges isn't. At a charge of 0 the defect can capture a hole from the valence-band top, which frees 3.36 eV. The atoms then move, by 4.2 amu^½ Å in mass-weighted distance, and give 0.84 eV to phonons, so the emission peaks at 2.52 eV. Of that relaxation, 0.09 eV is the correction for the cell's size, mostly for the ions' polarisation beyond it. The motion and its forces are only those within the cell. By the forces that set off that motion, the phonons' mean energy is 33 meV, and so the Huang–Rhys factor is 26. That makes the band 0.39 eV wide at half its height in the cold, and 0.52 eV at 300 K. The two states' parabolas cross 1.9 eV up, which is the classical barrier to capture without light. Any error in HSE06's gap passes into these energies.", "At a charge of 0 the electron is loosely trapped. In our tests such ones came out up to 1.1 eV deeper than in HSE06, so that charge's energy and levels aren't settled.", "These numbers aren't settled, and are only for information. The charges that came out stable are +1, 0 and −1. With the Fermi level at the valence-band top, the formation energy came out at 2.06 eV at a charge of 0. A localised carrier's energy is from an orbital of the distorted cell without it, and moves with its band edge from r²SCAN to HSE06. Counted from the valence-band top, the runs put the level (+1/0) at 3.36 eV and the level (0/−1) at 3.48 eV.", "With the Fermi level less than 1.30 eV above the valence-band top its energy is below zero, so it would form until it had pushed the Fermi level back.", "Only the nearest neighbours are listed, so longer bonds may be left out. HSE06 often makes so wide a gap too narrow, by a few tenths of an eV or, in the widest, by over 2 eV, so levels may lie further from one edge or both than is given, and one just inside the true gap may be missed. The edges' error also passes into the formation energies of charged states, and of those with a shallow or localised carrier.", "The remaining notes are on the crystal's structure and ground state.", "The crystal lies 7 meV per atom above another structure of this formula, one from the Materials Project in space group F-43m."], "on_the_method": {"known_error": "Twenty donors' levels were 0.15 eV from measured ones on average, but the seven deeper than 0.1 eV were 0.4 off and the worst 1.4; formation energies were 0.5 eV off for Schottky and Frenkel pairs, nearly all in halides, and a like calculation of neutral oxygen vacancies was 0.8 eV off."}}, "run_times": {"this_property": ["Our DFT code, r²SCAN single point (4 atoms, 196 k-points): 4 s on 4 vCPUs (Intel Xeon).", "Our DFT code, HSE06 single point with band energies (4 atoms, 75 k-points, bands at 4 k-points): 7 s on 16 vCPUs (AMD EPYC).", "Our DFT code, r²SCAN single point with band energies (4 atoms, 320 k-points, bands at 4 k-points): 4 s on 4 vCPUs (Intel Xeon).", "Our DFT code, r²SCAN DFPT Γ-point phonons, permittivity and Born charges with their ground state (4 atoms, 196 k-points, further k-points of its own for the field's response): 19 s on 4 vCPUs (AMD EPYC).", "pydefect, finite-size charge corrections, 18 runs: 2 to 3 s each on 4 vCPUs, summing to 41 s.", "Its runs, timed or not, include those on the perfect crystal, and any on an element, but not those behind its hull of competing phases."]}}